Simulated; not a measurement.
{"formula": "Y2CuGa", "space_group": "P4/mmm", "property": "electric field gradients and quadrupole couplings", "method": {"name": "r²SCAN", "program": "dft", "known_error": "In our tests on 74 crystals, 83 quadrupole couplings of various elements lay typically 10% from the measured ones, and within 25% four times in five, though small ones can be far off."}, "notes": ["The gradients are for atoms at rest. Vzz is the tensor's principal value of largest size. A coupling is the size of eQVzz/h, for the isotope's tabulated quadrupole moment Q (Stone, IAEA, INDC(NDS)-0833, 2021)."], "caution": "Some of these results are doubtful; see the notes after them.", "structure": {"cell": {"a": 4.983, "c": 3.539}, "sites": [["Y", "2e", 0, 0.5, 0.5], ["Cu", "1a", 0, 0, 0], ["Ga", "1c", 0.5, 0.5, 0]], "relaxed_in": "r²SCAN", "starting_structure": "a calculated one from the Alexandria database"}, "values": {"sites": {"Y": {"Vzz_1e21_V_per_m2": 0.86, "asymmetry": 0.08}, "Cu": {"Vzz_1e21_V_per_m2": -0.38, "asymmetry": 0.0, "Vzz_axis": "along c", "isotope": "63Cu", "quadrupole_coupling_size_MHz": 2.05, "highest_NQR_line_MHz": 1.02}, "Ga": {"Vzz_1e21_V_per_m2": 1.81, "asymmetry": 0.0, "isotope": "69Ga", "quadrupole_coupling_size_MHz": 7.49, "highest_NQR_line_MHz": 3.74}}}, "ground_state": {"method": "r²SCAN", "program": "dft", "energy_above_hull_meV_per_atom": 67, "magnetic_order": "none"}, "notes_on_the_results": {"notes": ["At Cu, a coarser mesh of k-points changes the gradient by 21%.", "By Löwdin's projections, Cu's d orbitals hold 9.72 electrons, and dxy + dx²−y² − (dxz + dyz)/2 − dz² is +0.01, with z along the axis of Vzz. These counts move charge from anions to cations, so they compare only between sites with like neighbours, and to about 0.03 electron. A positive imbalance makes Vzz more positive, but uneven p orbitals, which aren't counted, often outweigh it.", "At Y and Ga, a coarser mesh of k-points may change the gradient by up to a quarter, or by 0.04 × 10²¹ V/m² where it is small.", "The remaining notes are on the crystal's structure and ground state.", "Another structure of this formula, one built by analogy with a form of Pm₂CuGa, in space group Fm-3m, lies 24 meV per atom below the crystal."]}, "run_times": {"this_property": ["r²SCAN single point with electric field gradients (4 atoms, 11,552 k-points): 22 s on 16 vCPUs (Intel Xeon).", "r²SCAN single point with electric field gradients (4 atoms, 4,536 k-points): 28 s on 4 vCPUs (Intel Xeon).", "r²SCAN single point (4 atoms, 2,420 k-points): 17 s on 4 vCPUs (Intel Xeon).", "Together these used 8.9 vCPU-minutes."]}}